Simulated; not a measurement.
{"formula": "Ti5VRh4", "space_group": "P4/mmm", "property": "electric field gradients and quadrupole couplings", "method": {"name": "r²SCAN", "program": "dft", "known_error": "In our tests on 74 crystals, none a known magnet or with a U, 83 quadrupole couplings lay typically 10% from the measured ones, but small ones can be far off, and in four salts with nearly degenerate d orbitals Fe's Mössbauer splittings were mostly 1.6 to 3 times too large."}, "notes": ["The gradients are for atoms at rest. Vzz is the tensor's principal value of largest size. A coupling is the size of eQVzz/h, for the isotope's tabulated quadrupole moment Q (Stone, IAEA, INDC(NDS)-0833, 2021). A site's number counts its element's sites in the structure's order.", "The gradients are those of the magnetic state, whose order, uneven filling of the orbitals or slight distortion can give a site a gradient or an asymmetry that the structure's symmetry forbids. Where it makes a site's atoms differ, the largest is given. An NQR line leaves out the hyperfine field of that order, which would split it.", "The remaining notes are on the crystal's structure and ground state.", "r²SCAN can give a metal moments that are too large, or that the real one lacks, and can choose the wrong order."], "caution": "Some of these results are doubtful; see the notes after them.", "structure": {"cell": {"a": 3.118, "c": 15.248}, "sites": [["Ti", "1a", 0, 0, 0], ["Ti", "2g", 0, 0, 0.1986], ["Ti", "2g", 0, 0, 0.3998], ["V", "1d", 0.5, 0.5, 0.5], ["Rh", "2h", 0.5, 0.5, 0.099], ["Rh", "2h", 0.5, 0.5, 0.2947]], "relaxed_in": "r²SCAN", "starting_structure": "a calculated one from the Alexandria database"}, "values": {"sites": {"Ti1": {"Vzz_1e21_V_per_m2": 0.7, "asymmetry": 0.02, "isotope": "49Ti", "quadrupole_coupling_size_MHz": 4.2, "highest_NQR_line_MHz": 0.9}, "Ti2": {"Vzz_1e21_V_per_m2": 0.6, "asymmetry": 0.06, "isotope": "49Ti", "quadrupole_coupling_size_MHz": 3.59, "highest_NQR_line_MHz": 0.769}, "Ti3": {"Vzz_1e21_V_per_m2": -0.66, "asymmetry": 0.27, "isotope": "49Ti", "quadrupole_coupling_size_MHz": 3.94, "highest_NQR_line_MHz": 0.839}, "V": {"Vzz_1e21_V_per_m2": 4.95, "asymmetry": 0.03, "Vzz_axis": "along c", "isotope": "51V", "quadrupole_coupling_size_MHz": 6.23, "highest_NQR_line_MHz": 1.33}, "Rh1": {"Vzz_1e21_V_per_m2": -2.63, "asymmetry": 0.11}, "Rh2": {"Vzz_1e21_V_per_m2": -5.03, "asymmetry": 0.08}}}, "ground_state": {"method": "r²SCAN", "program": "dft", "energy_above_hull_meV_per_atom": 40, "magnetic_order": "antiferromagnetic"}, "notes_on_the_results": {"notes": ["By Löwdin's projections, V's d orbitals hold 4.01 electrons, and dxy + dx²−y² − (dxz + dyz)/2 − dz² is +0.03, with z along the axis of Vzz. These counts move charge from anions to cations, so they compare only between sites with like neighbours, and to about 0.03 electron. A positive imbalance makes Vzz more positive, but uneven p orbitals, which aren't counted, often outweigh it.", "At Ti1, Ti2, Ti3, Rh1 and Rh2, a coarser mesh of k-points may change the gradient by up to a quarter, or by 0.04 × 10²¹ V/m² where it is small.", "The remaining notes are on the crystal's structure and ground state.", "In its magnetic order, a distortion shifts atoms by up to 0.04 Å, which is averaged out in the structure that is given."]}, "run_times": {"this_property": ["r²SCAN single point with electric field gradients, 2 runs (40 atoms, spin-polarised): 3.5 min (84 k-points) and 5.3 min (168 k-points) on 16 vCPUs (AMD EPYC).", "r²SCAN single point (40 atoms, 144 k-points, spin-polarised): 6.8 min on 16 vCPUs (AMD EPYC).", "Together these used 4.2 vCPU-hours."]}}